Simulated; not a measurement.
{"formula": "Hf2NbGe6", "space_group": "C222", "property": "orbital make-up of the electronic states", "method": {"name": "r²SCAN, with Löwdin's projections of the states", "program": "our DFT code", "known_error": "In our tests on 61 crystals, our DFT code and VASP agreed within 0.05 eV on a centre and 1 point on a share nine times in ten, but another choice of orbitals often changes a share by 10 to 60% of itself, and typically moves a centre by 0.1 eV, or by 0.3 for an early metal's d and 0.7 for a metal's p."}, "notes": ["Our DFT code projects the states on free atoms' orbitals, made orthogonal by Löwdin's method, and our own script averages over energy, so counts and shares are approximate.", "A shell's centre is the mean energy of the middle 80% of its filled states, over all its element's atoms, and its marks are the means around their 10% and 90% points. Its count includes its share of the bonds, so a formally empty shell has one too.", "Energies are from the Fermi level, and states are counted down to −17 eV. A shell may have gaps between its marks, so its centre is a mean and needn't be a level. Weight in a distant band can pull a mark far out, and the centre too.", "Densities of states are of both spins, and are converged to about 5%, except beside narrow peaks and in dips. Those at the Fermi level are averaged over about 0.1 eV, so beside a steep edge they take in its tail.", "The rest of the states lies in shells that aren't named, such as most elements' outer s, or in no orbital, as between the atoms. Most metals' empty p shells aren't projected on, so their neighbours' counts and shares take in part of that weight.", "These states are calculated without spin–orbit coupling, which would split Hf 5d."], "structure": {"cell": {"a": 5.046, "b": 8.781, "c": 6.929}, "sites": [["Hf", "4k", 0.25, 0.25, 0.6655], ["Nb", "2a", 0, 0, 0], ["Ge", "4g", 0, 0.3339, 0], ["Ge", "8l", 0.2443, 0.4197, 0.3294]], "relaxed_in": "r²SCAN", "starting_structure": "a calculated one from the Alexandria database"}, "values": {"filled_shells": {"Hf 5d": {"electrons_per_atom": 3.3, "centre_eV": -2.55, "lower_mark_eV": -8.1, "upper_mark_eV": -0.5}, "Nb 4d": {"electrons_per_atom": 4.4, "centre_eV": -2.23, "lower_mark_eV": -6.8, "upper_mark_eV": -0.6}, "Ge 4s": {"electrons_per_atom": 1.4, "centre_eV": -8.4, "lower_mark_eV": -11.6, "upper_mark_eV": -3.2}, "Ge 4p": {"electrons_per_atom": 2.6, "centre_eV": -3.45, "lower_mark_eV": -8.9, "upper_mark_eV": -1.0}}, "states_at_the_fermi_level_per_eV_per_atom": 0.27, "mean_states_per_eV_per_atom_in_ranges_from_the_fermi_level": {"−1.5 to 0 eV": 0.61, "−0.3 to 0 eV": 0.33, "0 to 0.3 eV": 0.24, "0 to 1.5 eV": 0.31}, "shares_at_the_fermi_level_percent": {"Hf 5d": 38, "Ge 4p": 32, "Nb 4d": 24, "Ge 4s": 5, "the rest": 3}, "states_at_the_fermi_level_per_eV_per_atom_of_its_element": {"Hf 5d": 0.46, "Nb 4d": 0.58, "Ge 4s": 0.019, "Ge 4p": 0.13}}, "ground_state": {"method": "r²SCAN", "program": "our DFT code", "energy_above_hull_meV_per_atom": 50, "magnetic_order": "none"}, "notes_on_the_results": {"notes": ["Within 1.5 eV of the Fermi level the density of states, per eV and atom and averaged over about 0.1 eV, is highest (1.05) at the lower end of that range. Within 1.5 eV of the Fermi level it is lowest (0.21) at +0.35 eV."]}, "run_times": {"this_property": ["Our DFT code, r²SCAN single point with density of states (9 atoms, 320 k-points, 2,250-point k-mesh for the density of states): 47 s on 16 vCPUs (AMD EPYC)."]}}